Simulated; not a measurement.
{"material": "amorphous Er₀.₇Si₀.₃O₁.₆₅ on monolayer WS₂", "family": "amorphous insulators on monolayer channels", "design": {"channel": "WS2", "host": "Er", "guest": "Si", "share": 0.3, "nitrogen": 0}, "what": "one periodic stack of amorphous Er₀.₇Si₀.₃O₁.₆₅ and monolayer WS₂, with two interfaces", "formula": "Er30W12H8O75S24Si13", "method": "A stack is periodic, with one perfect trigonal prismatic sheet of 12 formula units between the two faces of a film of the insulator. The film was melted and quenched alone by the learned potential PET-MAD, with every mass set to 25 u, and four hydrogens on each face, which extra anions balance (two H₂O in an oxide). Restraints kept it within 21 Å, the anions apart, and each hydrogen on an anion near its face. That potential, with D3's dispersion, laid the sheet on the film and set the stack's height. Then r²SCAN+rVV10 relaxed its atoms for up to about eight steps at Γ, and r²SCAN at one other k-point lined up the sheet and the film's middle by the potentials at their atoms. The insulator's edges are medians over 6 cells of the glass alone, which PET-MAD quenched and r²SCAN relaxed. They are from PBE0 with 1/ε∞ of exact exchange, in one snapshot of PET-MAD's zero-point and 300 K vibrations. The sheet is cut from the 2H crystal, as r²SCAN+rVV10 relaxes that. Its edges are the free sheet's in HSE06, each moved as spin–orbit coupling moves r²SCAN's. The code is our DFT code, but for the crystal, the spin–orbit shifts and the glass's ε∞, which are VASP's.", "check_against_measurements": {"summary": "This method failed its check, against 20 barriers for holes by photoemission on MoS₂ and WS₂ of one or more layers. A change of insulator was 1.31 eV off (root mean square), where 0.5 was allowed and predicting no change gives 1.28. The values were 1.0 eV off, and the worst, one each of TiO₂ and ZnO, 2.5 eV. Three changes of channel on silica were 0.95 eV off, against 0.57. Six conduction edges by internal photoemission were from 0.4 eV too low to 1.4 eV too high. These figures are from before hydrogen was tethered to the anions in the melt. The channel's gap, which the barrier for electrons subtracts, is unchecked, as are the density, the permittivity and the bonds.", "properties": {}}, "known_limit": "Where our DFT code holds a lanthanide's 4f shell in the core, it uses pslibrary's PAW files with an added f projector. That projector was set by agreement with VASP, so a repeat in VASP isn't wholly independent.", "caveats": ["The barriers rest on the dipoles of the film's faces, which the potential and the assumed amount of hydrogen set, and the standard errors leave that out. The potential feels no long-range field, and nothing keeps a film unpolarised. So a stack's barriers are for the film's middle, between faces whose own can differ by 2 eV. An insulator that is grown on a sheet may meet it quite differently, and its screening of the sheet's gap isn't included.", "A stack has a gap if r²SCAN gives it over 0.3 eV at its one k-point. The others are averaged in, and the mean is unsound if they are the majority.", "The learned potential treated Er as Y. DFT has Er with its 4f shell in the core, so the edges leave out any 4f levels.", "By our own rule, a cell is partly crystallised if its cations' strongest Bragg peak is over half a perfect crystal's. Glassy ones have 0.15 to 0.4 of it, and some lie between.", "The hybrid's gaps of these glasses can miss those of real films by about 2 eV either way. Silica's is 9.9 eV against a measured 8.9 (Afanas'ev and Stesmans, 2000).", "The quick quench leaves defects in some films, such as molecules of water, or silicon with under four anions."], "this_stack": {"electron_barrier_ev": 2.566, "hole_barrier_ev": 1.826, "r2scan_gap_at_one_k_point_ev": 1.918}, "mean_of_all_stacks": {"electron_barrier_ev": 2.783, "hole_barrier_ev": 1.609, "percent_with_a_gap": 100.0}, "partly_crystallised": false, "strongest_bragg_peak_of_the_cations": 0.254, "closest_pair_across_without_hydrogen": {"atoms": "S–O", "angstrom": 2.62}, "hydrogens_on_no_anion": 0, "quench_ps": 14.1, "structure_from_learned_potential": {"lattice_angstrom": [[10.97, 0.0, 0.0], [-5.485, 9.5, 0.0], [0.0, 0.0, 23.997]], "sites_fractional": [["W", 0.1441, 0.6513, 0.0601], ["S", 0.8109, 0.3185, 0.9984], ["S", 0.8124, 0.3186, 0.1273], ["W", 0.3119, 0.9866, 0.0608], ["S", 0.9757, 0.6513, 0.9971], ["S", 0.9804, 0.6538, 0.1266], ["W", 0.1445, 0.1526, 0.0615], ["S", 0.8134, 0.8194, 0.9961], ["S", 0.8134, 0.8216, 0.126], ["W", 0.3119, 0.4873, 0.0614], ["S", 0.9805, 0.1536, 0.9958], ["S", 0.9777, 0.1542, 0.1256], ["W", 0.4795, 0.8198, 0.0603], ["S", 0.1455, 0.4853, 0.9952], ["S", 0.1451, 0.4872, 0.1258], ["W", 0.4804, 0.3205, 0.0622], ["S", 0.1451, 0.9865, 0.9962], ["S", 0.1468, 0.9877, 0.1261], ["W", 0.6459, 0.6529, 0.0613], ["S", 0.3129, 0.3194, 0.9974], ["S", 0.3115, 0.3196, 0.1264], ["W", 0.8132, 0.9872, 0.0606], ["S", 0.4791, 0.652, 0.9957], ["S", 0.4794, 0.6548, 0.126], ["W", 0.6444, 0.1518, 0.0621], ["S", 0.3118, 0.8193, 0.9947], ["S", 0.3099, 0.8177, 0.1246], ["W", 0.8111, 0.4858, 0.0624], ["S", 0.4793, 0.1543, 0.9968], ["S", 0.4776, 0.1516, 0.1268], ["W", 0.9795, 0.8203, 0.0618], ["S", 0.6465, 0.4859, 0.9967], ["S", 0.646, 0.488, 0.1273], ["W", 0.9797, 0.32, 0.0609], ["S", 0.6463, 0.9874, 0.9953], ["S", 0.6461, 0.9861, 0.1249], ["Er", 0.3376, 0.5553, 0.8103], ["Er", 0.8163, 0.2864, 0.3532], ["Er", 0.1002, 0.9327, 0.3637], ["O", 0.4911, 0.3445, 0.6316], ["O", 0.4905, 0.5358, 0.7562], ["O", 0.9252, 0.4284, 0.4232], ["O", 0.5816, 0.8076, 0.6141], ["O", 0.0782, 0.7776, 0.8764], ["O", 0.4764, 0.7987, 0.8246], ["Si", 0.3153, 0.9135, 0.7235], ["O", 0.3022, 0.5061, 0.6481], ["O", 0.8183, 0.3314, 0.8067], ["O", 0.1888, 0.1407, 0.6773], ["O", 0.2837, 0.3952, 0.8709], ["O", 0.0002, 0.0572, 0.4496], ["Er", 0.437, 0.0093, 0.416], ["Er", 0.2145, 0.174, 0.2481], ["O", 0.6776, 0.459, 0.5452], ["O", 0.2515, 0.0531, 0.4389], ["O", 0.2441, 0.0364, 0.5483], ["O", 0.7792, 0.472, 0.6426], ["O", 0.9776, 0.7173, 0.5567], ["O", 0.1835, 0.6154, 0.8305], ["O", 0.8391, 0.1781, 0.4735], ["O", 0.9061, 0.4538, 0.8987], ["Si", 0.6448, 0.467, 0.6097], ["Er", 0.3424, 0.7259, 0.6263], ["Er", 0.2969, 0.8262, 0.8618], ["O", 0.0072, 0.0583, 0.2206], ["O", 0.131, 0.9078, 0.2617], ["O", 0.6669, 0.0348, 0.3021], ["O", 0.319, 0.6668, 0.5425], ["O", 0.4186, 0.8389, 0.721], ["Er", 0.875, 0.5694, 0.4846], ["Er", 0.2496, 0.4449, 0.5529], ["O", 0.0117, 0.0623, 0.5697], ["O", 0.7225, 0.9148, 0.4322], ["O", 0.2196, 0.3966, 0.2437], ["Er", 0.0051, 0.7011, 0.6421], ["Si", 0.8373, 0.2992, 0.8719], ["Er", 0.3518, 0.3791, 0.6976], ["Er", 0.6812, 0.0378, 0.6656], ["O", 0.7503, 0.7851, 0.5374], ["Si", 0.6305, 0.7061, 0.5835], ["Si", 0.564, 0.8967, 0.2649], ["O", 0.3951, 0.3803, 0.3952], ["Si", 0.9537, 0.3507, 0.4757], ["O", 0.3881, 0.0601, 0.8519], ["O", 0.2892, 0.2805, 0.5012], ["Si", 0.0249, 0.0363, 0.6969], ["O", 0.2064, 0.8467, 0.7747], ["O", 0.0571, 0.3089, 0.6043], ["Er", 0.8905, 0.0431, 0.2916], ["Si", 0.3153, 0.1447, 0.4966], ["O", 0.6624, 0.1985, 0.8839], ["O", 0.1347, 0.1348, 0.3312], ["O", 0.4073, 0.0829, 0.7255], ["O", 0.8907, 0.3945, 0.5275], ["O", 0.1357, 0.0684, 0.8601], ["Er", 0.3553, 0.1022, 0.6287], ["Er", 0.0436, 0.9012, 0.8035], ["Er", 0.518, 0.1337, 0.2822], ["O", 0.325, 0.9552, 0.331], ["O", 0.8524, 0.6952, 0.7992], ["Er", 0.1723, 0.2649, 0.4074], ["O", 0.9607, 0.7744, 0.4361], ["Er", 0.9625, 0.5697, 0.82], ["O", 0.1838, 0.3796, 0.7557], ["Er", 0.5196, 0.4497, 0.4779], ["O", 0.9618, 0.2954, 0.2838], ["Er", 0.7484, 0.7358, 0.3977], ["O", 0.9071, 0.1541, 0.3768], ["O", 0.9693, 0.8667, 0.6935], ["O", 0.1259, 0.5759, 0.2726], ["O", 0.9195, 0.0837, 0.6664], ["Er", 0.6633, 0.1858, 0.5385], ["O", 0.5885, 0.2017, 0.3685], ["O", 0.9168, 0.2126, 0.8796], ["Si", 0.1171, 0.4296, 0.2887], ["O", 0.5382, 0.0799, 0.6161], ["O", 0.5452, 0.0055, 0.4909], ["O", 0.4851, 0.2155, 0.4941], ["Er", 0.5133, 0.7964, 0.4888], ["O", 0.1886, 0.4409, 0.3495], ["Er", 0.9974, 0.9046, 0.5163], ["O", 0.6873, 0.8769, 0.2341], ["Si", 0.5534, 0.8783, 0.7677], ["O", 0.5958, 0.618, 0.3308], ["O", 0.6573, 0.8389, 0.736], ["O", 0.6298, 0.0464, 0.7663], ["O", 0.6747, 0.625, 0.6338], ["Er", 0.084, 0.2161, 0.8324], ["Er", 0.0616, 0.4115, 0.6841], ["Er", 0.5766, 0.1992, 0.7946], ["O", 0.4723, 0.9491, 0.2278], ["O", 0.6551, 0.389, 0.7383], ["Er", 0.7079, 0.6691, 0.7349], ["O", 0.7011, 0.5127, 0.4227], ["O", 0.5308, 0.6381, 0.4418], ["O", 0.729, 0.3654, 0.2858], ["O", 0.0076, 0.062, 0.7624], ["Si", 0.7885, 0.4046, 0.7039], ["O", 0.1119, 0.3799, 0.4759], ["O", 0.7905, 0.1109, 0.5859], ["O", 0.2429, 0.873, 0.6616], ["Er", 0.258, 0.7968, 0.2645], ["Er", 0.565, 0.4134, 0.3411], ["Er", 0.4096, 0.6202, 0.3673], ["O", 0.1191, 0.5949, 0.6384], ["O", 0.8105, 0.2732, 0.6891], ["O", 0.3993, 0.7915, 0.4137], ["Si", 0.8605, 0.0647, 0.4345], ["O", 0.4971, 0.5664, 0.5547], ["O", 0.4362, 0.2683, 0.2711], ["O", 0.9424, 0.5331, 0.7242], ["Si", 0.9473, 0.1423, 0.5993], ["O", 0.8929, 0.8722, 0.3349], ["O", 0.4381, 0.753, 0.2904], ["H", 0.0467, 0.8913, 0.2421], ["H", 0.6679, 0.7908, 0.216], ["H", 0.3041, 0.4785, 0.233], ["H", 0.7859, 0.4147, 0.254], ["H", 0.3126, 0.3732, 0.9056], ["H", 0.0337, 0.7764, 0.9112], ["H", 0.6171, 0.1727, 0.9195], ["H", 0.3082, 0.0777, 0.8572]]}, "structure_after_r2scan": {"lattice_angstrom": [[10.97, 0.0, 0.0], [-5.485, 9.5, 0.0], [0.0, 0.0, 23.997]], "sites_fractional": [["W", 0.1089, 0.6192, 0.0613], ["S", 0.7758, 0.2865, 0.9982], ["S", 0.777, 0.2864, 0.128], ["W", 0.2761, 0.9536, 0.0617], ["S", 0.9416, 0.6193, 0.9966], ["S", 0.9439, 0.6203, 0.1276], ["W", 0.1077, 0.1189, 0.0618], ["S", 0.7767, 0.786, 0.9962], ["S", 0.7773, 0.7879, 0.1271], ["W", 0.2756, 0.454, 0.0624], ["S", 0.9438, 0.1201, 0.9956], ["S", 0.9421, 0.1196, 0.127], ["W", 0.4435, 0.787, 0.062], ["S", 0.1097, 0.4529, 0.9959], ["S", 0.1083, 0.4533, 0.1273], ["W", 0.4438, 0.2869, 0.0623], ["S", 0.1092, 0.953, 0.9962], ["S", 0.1095, 0.9538, 0.1271], ["W", 0.6099, 0.6201, 0.062], ["S", 0.2765, 0.2871, 0.9973], ["S", 0.2752, 0.2853, 0.1274], ["W", 0.7777, 0.9544, 0.0611], ["S", 0.4426, 0.6196, 0.9967], ["S", 0.4432, 0.6207, 0.1277], ["W", 0.6092, 0.1196, 0.0627], ["S", 0.2773, 0.7871, 0.9958], ["S", 0.2752, 0.786, 0.1272], ["W", 0.7764, 0.4538, 0.0624], ["S", 0.4434, 0.1206, 0.9968], ["S", 0.4421, 0.1199, 0.1278], ["W", 0.9434, 0.7864, 0.0619], ["S", 0.61, 0.4534, 0.9967], ["S", 0.6097, 0.4539, 0.1278], ["W", 0.9435, 0.2859, 0.0616], ["S", 0.6095, 0.954, 0.9961], ["S", 0.6119, 0.9534, 0.1265], ["Er", 0.3331, 0.5495, 0.8063], ["Er", 0.8185, 0.2892, 0.3555], ["Er", 0.1076, 0.9565, 0.3694], ["O", 0.5034, 0.3571, 0.6311], ["O", 0.4862, 0.5244, 0.7564], ["O", 0.9312, 0.4365, 0.4227], ["O", 0.592, 0.8239, 0.6123], ["O", 0.0856, 0.7794, 0.8706], ["O", 0.4729, 0.7921, 0.8176], ["Si", 0.3316, 0.9242, 0.7166], ["O", 0.3165, 0.5214, 0.6466], ["O", 0.8278, 0.3325, 0.8038], ["O", 0.2053, 0.1537, 0.6715], ["O", 0.2836, 0.3909, 0.8662], ["O", 0.0203, 0.0689, 0.4453], ["Er", 0.4421, 0.0163, 0.4207], ["Er", 0.226, 0.1965, 0.2545], ["O", 0.6926, 0.4803, 0.5449], ["O", 0.2687, 0.0716, 0.4402], ["O", 0.2465, 0.0485, 0.5493], ["O", 0.7923, 0.4895, 0.6436], ["O", 0.9909, 0.7293, 0.5555], ["O", 0.1807, 0.6146, 0.8221], ["O", 0.8557, 0.1889, 0.4747], ["O", 0.9109, 0.444, 0.8976], ["Si", 0.6569, 0.4813, 0.6095], ["Er", 0.3531, 0.7344, 0.6243], ["Er", 0.2984, 0.8268, 0.8494], ["O", 0.022, 0.0774, 0.2245], ["O", 0.1561, 0.94, 0.2648], ["O", 0.6799, 0.0573, 0.303], ["O", 0.3306, 0.6768, 0.541], ["O", 0.4319, 0.8466, 0.7147], ["Er", 0.8848, 0.5816, 0.4847], ["Er", 0.2604, 0.4582, 0.5528], ["O", 0.0227, 0.0898, 0.5582], ["O", 0.7404, 0.9227, 0.4369], ["O", 0.2304, 0.4127, 0.2483], ["Er", 0.0198, 0.7116, 0.6399], ["Si", 0.846, 0.2928, 0.8681], ["Er", 0.3539, 0.3843, 0.6933], ["Er", 0.6923, 0.0485, 0.6615], ["O", 0.7684, 0.7989, 0.5408], ["Si", 0.642, 0.7202, 0.5843], ["Si", 0.572, 0.9118, 0.2705], ["O", 0.4081, 0.3977, 0.3973], ["Si", 0.9635, 0.3627, 0.4757], ["O", 0.4017, 0.0616, 0.8451], ["O", 0.3027, 0.2992, 0.5014], ["Si", 0.0427, 0.046, 0.6913], ["O", 0.2203, 0.858, 0.7672], ["O", 0.0718, 0.3237, 0.6065], ["Er", 0.9004, 0.0579, 0.2939], ["Si", 0.3243, 0.1599, 0.499], ["O", 0.6706, 0.1891, 0.8777], ["O", 0.1425, 0.1549, 0.3348], ["O", 0.4271, 0.0932, 0.72], ["O", 0.8984, 0.4065, 0.527], ["O", 0.1266, 0.048, 0.8558], ["Er", 0.3744, 0.117, 0.6248], ["Er", 0.0451, 0.8951, 0.7923], ["Er", 0.5182, 0.1422, 0.2905], ["O", 0.3333, 0.9675, 0.3378], ["O", 0.8576, 0.6932, 0.7943], ["Er", 0.1872, 0.2851, 0.4099], ["O", 0.9677, 0.7883, 0.4376], ["Er", 0.9615, 0.5666, 0.8206], ["O", 0.1889, 0.3799, 0.7515], ["Er", 0.5317, 0.4652, 0.4794], ["O", 0.9724, 0.312, 0.2881], ["Er", 0.7594, 0.7473, 0.3989], ["O", 0.9107, 0.1608, 0.3771], ["O", 0.9991, 0.8797, 0.6889], ["O", 0.1394, 0.5939, 0.276], ["O", 0.9298, 0.0826, 0.6603], ["Er", 0.6763, 0.1977, 0.5374], ["O", 0.5932, 0.207, 0.3743], ["O", 0.9268, 0.207, 0.8746], ["Si", 0.1276, 0.4467, 0.293], ["O", 0.5563, 0.0976, 0.6139], ["O", 0.5614, 0.0177, 0.4914], ["O", 0.4942, 0.2283, 0.5022], ["Er", 0.5264, 0.8084, 0.4897], ["O", 0.2019, 0.4577, 0.3534], ["Er", 0.003, 0.9137, 0.5169], ["O", 0.6867, 0.8699, 0.2441], ["Si", 0.5615, 0.8747, 0.7626], ["O", 0.6065, 0.6323, 0.3308], ["O", 0.6613, 0.8251, 0.7346], ["O", 0.6429, 0.044, 0.7623], ["O", 0.6798, 0.6356, 0.6353], ["Er", 0.0911, 0.2071, 0.8288], ["Er", 0.072, 0.4252, 0.6843], ["Er", 0.5908, 0.198, 0.7894], ["O", 0.4764, 0.9603, 0.2331], ["O", 0.6682, 0.3966, 0.7386], ["Er", 0.6989, 0.6493, 0.7347], ["O", 0.711, 0.5259, 0.4239], ["O", 0.5477, 0.6531, 0.443], ["O", 0.7314, 0.3734, 0.292], ["O", 0.0234, 0.068, 0.7568], ["Si", 0.8015, 0.4142, 0.7031], ["O", 0.1233, 0.395, 0.4771], ["O", 0.8036, 0.13, 0.5852], ["O", 0.2612, 0.8866, 0.6545], ["Er", 0.2672, 0.8144, 0.2722], ["Er", 0.5765, 0.4288, 0.3441], ["Er", 0.4222, 0.6331, 0.3705], ["O", 0.133, 0.6071, 0.6387], ["O", 0.8212, 0.2819, 0.687], ["O", 0.4142, 0.8032, 0.4166], ["Si", 0.8762, 0.0747, 0.4352], ["O", 0.5092, 0.5823, 0.554], ["O", 0.4434, 0.2802, 0.2774], ["O", 0.9557, 0.539, 0.7245], ["Si", 0.9601, 0.1587, 0.5964], ["O", 0.9027, 0.8893, 0.3374], ["O", 0.446, 0.7728, 0.299], ["H", 0.0732, 0.9257, 0.2444], ["H", 0.6647, 0.7759, 0.2565], ["H", 0.3168, 0.4956, 0.2374], ["H", 0.7885, 0.4219, 0.2601], ["H", 0.3109, 0.3767, 0.9027], ["H", 0.0785, 0.849, 0.8932], ["H", 0.6248, 0.1373, 0.9108], ["H", 0.3209, 0.0765, 0.8499]]}, "definitions": "The barrier for holes is the channel's valence edge less the insulator's, and that for electrons is the insulator's conduction edge less the channel's. By our own rule, the glass's valence edge passes over one filled level for every 20 anions, which in oxides usually puts it 0.2 to 0.7 eV under the highest, and with nitrogen can put it further. Its conduction edge passes over up to as many empty levels that are spread over fewer than ten atoms.", "run_times": ["r²SCAN and HSE06 on the channel in our DFT code, 2 runs (3 to 12 atoms): 22 to 28 s each on 16 vCPUs (AMD EPYC, Intel Xeon).", "melt, quench and vibrations of the glass with PET-MAD, 6 runs (106 atoms): 1,964 to 2,140 s each on 4 vCPUs (AMD EPYC).", "r²SCAN relaxation of the glass in our DFT code, 6 runs (106 atoms): 131 to 493 s each on 16 vCPUs (AMD EPYC, Intel Xeon).", "levels of the glass in our DFT code, once with HSE06 and twice with dielectric-dependent PBE0, 6 runs (106 atoms): 230 to 406 s each on 16 vCPUs (AMD EPYC, Intel Xeon).", "melt and quench of the film with PET-MAD, 16 runs (126 atoms): 1,386 to 2,159 s each on 4 vCPUs (AMD EPYC).", "relaxation of the sheet on the film with PET-MAD and D3, 16 runs (162 atoms): 389 to 537 s each on 4 vCPUs (AMD EPYC).", "r²SCAN+rVV10 relaxation of the stack in our DFT code, 16 runs (162 atoms): 60 to 355 s each on 16 vCPUs (AMD EPYC, Intel Xeon)."]}